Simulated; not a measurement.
{"formula": "Ta2NiSe4S2", "space_group": "C2/m", "property": "band gap", "method": {"name": "HSE06, without phonons or spin–orbit coupling, but for the values that name the coupling", "program": "dft", "known_error": "In our tests HSE06 closed several narrow gaps, of up to 0.3 eV, and an optical one of 0.75 eV. A zero can also be false where the real crystal has a lower symmetry."}, "notes": ["The calculation keeps the crystal's symmetry, so it could miss a gap that needs orbitals or charges to order, or atoms to pair."], "values": {"band_gap_eV": 0.0, "band_gap_with_spin_orbit_eV": 0.0}, "structure": {"cell": {"a": 12.385, "b": 3.34, "c": 10.044, "beta": 116.36}, "sites": [["Ni", "2a", 0, 0, 0], ["Ta", "4i", 0.3265, 0, 0.7185], ["Se", "4i", 0.0022, 0, 0.7695], ["Se", "4i", 0.3406, 0, 0.4547], ["S", "4i", 0.1965, 0, 0.1153]], "relaxed_in": "r²SCAN+rVV10", "starting_structure": "a calculated one from the Open Quantum Materials Database"}, "ground_state": {"method": "r²SCAN+rVV10", "program": "dft", "energy_above_hull_meV_per_atom": 13, "band_gap_eV": 0.0, "band_gap_with_spin_orbit_eV": 0.0, "magnetic_order": "none"}, "notes_on_the_results": {"notes": ["When HSE06 is made self-consistent with spin–orbit coupling, any gap is still under 0.05 eV."]}, "run_times": {"this_property": ["HSE06 single point with band energies (9 atoms, 108 k-points, bands at 8 k-points): 34 s on 16 vCPUs (AMD EPYC).", "HSE06 single point (9 atoms, 108 k-points): 29 s on 16 vCPUs (AMD EPYC).", "HSE06+SOC single point with band energies (9 atoms, 108 k-points, bands at 3 k-points): 2.5 min on 32 vCPUs (AMD EPYC).", "Together these used 98 vCPU-minutes."]}}